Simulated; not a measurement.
{"series": "Sb on Ga in β-Ga₂O₃", "what_changes": "the dopant's concentration, and with it the shape of its ordered array", "about": "These values are gathered from the members' own records, and the series may have further members that aren't given here. A pair of members is compared in the methods that have both. The methods disagree on it if two put it in opposite orders, each by more than any stated margin, and it's otherwise too close to tell if one is within that margin. Signs are counted likewise. A percentage is null where the mean size is within the margin. Agreement between methods doesn't show that they're right.", "quantities": [{"quantity": "free electrons for each dopant, with holes negative", "methods_and_checks": ["Plane-wave PAW calculations in VASP 6.6.1 (our patched build) of ordered supercells with the undoped lattice, on r²SCAN's structures (with rVV10 in a layered host), with no spin–orbit coupling. Our own script unfolds their bands onto the host's."], "members": [{"member": "1.67% of the Ga sites (6.3×10²⁰ cm⁻³)", "note": "It takes the site Ga 4i, beside 6 O. Another site or form lies close, and the other methods might prefer it. In r²SCAN, TASK and LAK a band edge isn't well defined.", "r²SCAN": 0.0, "TASK": 0.0, "LAK": 0.0}, {"member": "2.5% of the Ga sites (9.5×10²⁰ cm⁻³)", "note": "It takes the site Ga 4i, beside 6 O. In HSE06, r²SCAN, TASK and LAK a band edge isn't well defined.", "HSE06": 0.0, "r²SCAN": 0.0, "TASK": 0.0, "LAK": 0.0}, {"member": "4.17% of the Ga sites (1.6×10²¹ cm⁻³)", "note": "It takes the site Ga 4i, beside 6 O. Another site or form lies close, and the other methods might prefer it. In HSE06, r²SCAN, TASK and LAK a band edge isn't well defined.", "HSE06": 0.0, "r²SCAN": 0.0, "TASK": 0.0, "LAK": 0.0}, {"member": "8.33% of the Ga sites (3.2×10²¹ cm⁻³)", "note": "It takes the site Ga 4i, beside 6 O. In HSE06, r²SCAN, TASK and LAK a band edge isn't well defined.", "HSE06": 0.0, "r²SCAN": 0.0, "TASK": 0.0, "LAK": 0.0}], "agreement": {"margin": 0.15, "all methods": {"on_each_member's_sign": {"agree": 0, "disagree": 0, "too_close_to_tell": 4}, "on_each_pair's_order": {"agree": 0, "disagree": 0, "too_close_to_tell": 6}}, "TASK against r²SCAN": {"on_each_member's_sign": {"agree": 0, "disagree": 0, "too_close_to_tell": 4}, "on_each_pair's_order": {"agree": 0, "disagree": 0, "too_close_to_tell": 6}, "mean_difference": 0.0, "mean_absolute_difference_as_percent_of_the_mean_size": null, "mean_absolute_difference_in_changes_between_members_as_percent_of_their_mean_size": null}, "LAK against r²SCAN": {"on_each_member's_sign": {"agree": 0, "disagree": 0, "too_close_to_tell": 4}, "on_each_pair's_order": {"agree": 0, "disagree": 0, "too_close_to_tell": 6}, "mean_difference": 0.0, "mean_absolute_difference_as_percent_of_the_mean_size": null, "mean_absolute_difference_in_changes_between_members_as_percent_of_their_mean_size": null}, "HSE06 against r²SCAN": {"on_each_member's_sign": {"agree": 0, "disagree": 0, "too_close_to_tell": 3}, "on_each_pair's_order": {"agree": 0, "disagree": 0, "too_close_to_tell": 3}, "mean_difference": 0.0, "mean_absolute_difference_as_percent_of_the_mean_size": null, "mean_absolute_difference_in_changes_between_members_as_percent_of_their_mean_size": null}}}, {"quantity": "the gap between the cell's own filled and empty bands, at the undoped lattice, in eV", "methods_and_checks": ["Plane-wave PAW calculations in VASP 6.6.1 (our patched build) of ordered supercells with the undoped lattice, on r²SCAN's structures (with rVV10 in a layered host), with no spin–orbit coupling. Our own script unfolds their bands onto the host's. It's over the k-points that were run, and counts the dopant's own bands. It's negative where they overlap, and isn't given where the carriers are clearly free or a band is partly filled. "], "members": [{"member": "1.67% of the Ga sites (6.3×10²⁰ cm⁻³)", "note": "It takes the site Ga 4i, beside 6 O. Another site or form lies close, and the other methods might prefer it. In r²SCAN, TASK and LAK a band edge isn't well defined.", "r²SCAN": 1.017, "TASK": 1.664, "LAK": 1.119}, {"member": "2.5% of the Ga sites (9.5×10²⁰ cm⁻³)", "note": "It takes the site Ga 4i, beside 6 O. In HSE06, r²SCAN, TASK and LAK a band edge isn't well defined.", "HSE06": 1.817, "r²SCAN": 1.1, "TASK": 1.731, "LAK": 1.202}, {"member": "4.17% of the Ga sites (1.6×10²¹ cm⁻³)", "note": "It takes the site Ga 4i, beside 6 O. Another site or form lies close, and the other methods might prefer it. In HSE06, r²SCAN, TASK and LAK a band edge isn't well defined.", "HSE06": 1.905, "r²SCAN": 1.189, "TASK": 1.808, "LAK": 1.292}, {"member": "8.33% of the Ga sites (3.2×10²¹ cm⁻³)", "note": "It takes the site Ga 4i, beside 6 O. In HSE06, r²SCAN, TASK and LAK a band edge isn't well defined.", "HSE06": 2.315, "r²SCAN": 1.537, "TASK": 2.185, "LAK": 1.663}], "agreement": {"margin": 0.01, "all methods": {"on_each_member's_sign": {"agree": 4, "disagree": 0}, "on_each_pair's_order": {"agree": 6, "disagree": 0}}, "TASK against r²SCAN": {"on_each_member's_sign": {"agree": 4, "disagree": 0}, "on_each_pair's_order": {"agree": 6, "disagree": 0}, "mean_difference": 0.636, "mean_absolute_difference_as_percent_of_the_mean_size": 52.6, "mean_absolute_difference_in_changes_between_members_as_percent_of_their_mean_size": 6.2}, "LAK against r²SCAN": {"on_each_member's_sign": {"agree": 4, "disagree": 0}, "on_each_pair's_order": {"agree": 6, "disagree": 0}, "mean_difference": 0.108, "mean_absolute_difference_as_percent_of_the_mean_size": 8.9, "mean_absolute_difference_in_changes_between_members_as_percent_of_their_mean_size": 4.4}, "HSE06 against r²SCAN": {"on_each_member's_sign": {"agree": 3, "disagree": 0}, "on_each_pair's_order": {"agree": 3, "disagree": 0}, "mean_difference": 0.737, "mean_absolute_difference_as_percent_of_the_mean_size": 57.8, "mean_absolute_difference_in_changes_between_members_as_percent_of_their_mean_size": 14.2}}}, {"quantity": "the lattice's mean linear strain over the dopants' density, in Å³", "methods_and_checks": ["r²SCAN in VASP 6.6.1 (our patched build): the stress of an ordered supercell, relaxed at the undoped lattice, over the host's stiffness. Against measured lattices, for 17 dopants in Si, Ge, diamond, GaAs, GaSb and two oxides, the median error in the strain over the dopants' density was 0.25 Å³, or 9%, with every sign right, which passed our check. In those oxides, Nb's in SrTiO₃ was 1% too large, and Sn's in In₂O₃ 37% too small. It has no layered host."], "members": [{"member": "1.67% of the Ga sites (6.3×10²⁰ cm⁻³)", "note": "It takes the site Ga 4i, beside 6 O. Another site or form lies close, and the other methods might prefer it. In r²SCAN, TASK and LAK a band edge isn't well defined.", "r²SCAN": 4.84}, {"member": "2.5% of the Ga sites (9.5×10²⁰ cm⁻³)", "note": "It takes the site Ga 4i, beside 6 O. In HSE06, r²SCAN, TASK and LAK a band edge isn't well defined.", "r²SCAN": 4.78}, {"member": "4.17% of the Ga sites (1.6×10²¹ cm⁻³)", "note": "It takes the site Ga 4i, beside 6 O. Another site or form lies close, and the other methods might prefer it. In HSE06, r²SCAN, TASK and LAK a band edge isn't well defined.", "r²SCAN": 4.67}, {"member": "8.33% of the Ga sites (3.2×10²¹ cm⁻³)", "note": "It takes the site Ga 4i, beside 6 O. In HSE06, r²SCAN, TASK and LAK a band edge isn't well defined.", "r²SCAN": 4.23}]}]}